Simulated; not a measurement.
{"formula": "RbMoO2(AsO4)", "space_group": "Fddd", "property": "band gap", "method": {"name": "HSE06, without phonons or spin–orbit coupling, but for the values that name the coupling", "program": "dft"}, "values": {"band_gap_eV": 4.2, "gap_type": "direct", "valence_top_at": "Γ", "conduction_bottom_at": "Γ", "least_direct_gap_eV": 4.2, "band_gap_with_spin_orbit_eV": 4.2}, "structure": {"origin_choice": 2, "cell": {"a": 11.111, "b": 12.814, "c": 16.32}, "sites": [["Rb", "16e", 0.3247, 0.125, 0.125], ["Mo", "16f", 0.125, 0.4032, 0.125], ["As", "16g", 0.125, 0.125, 0.4959], ["O", "32h", 0.029, 0.0623, 0.43], ["O", "32h", 0.0525, 0.0345, 0.7005], ["O", "32h", 0.073, 0.3186, 0.1972]], "relaxed_in": "r²SCAN", "starting_structure": "a measured one from the Crystallography Open Database"}, "ground_state": {"method": "r²SCAN", "program": "dft", "energy_above_hull_meV_per_atom": 0, "band_gap_eV": 3.0, "magnetic_order": "none"}, "notes_on_the_results": {"notes": ["Spin–orbit coupling doesn't change the gap in r²SCAN on this structure, and so is taken not to change HSE06's."], "on_the_method": {"known_error": "In our tests on 35 oxides of early transition metals to which it gave over 4 eV, HSE06's gap was always wider than the measured one, mostly an edge of absorption, by 1.0 eV on average."}}, "run_times": {"this_property": ["HSE06 single point with band energies (36 atoms, 16 k-points, bands at 1 k-point): 32 s on 16 vCPUs (AMD EPYC).", "r²SCAN+SOC single point with band energies (36 atoms, 16 k-points, with a search for the band edges over many further k-points): 39 s on 16 vCPUs (AMD EPYC).", "Together these used 19 vCPU-minutes.", "Of these, the runs added for a study of the band edges with spin–orbit coupling (methods run: r²SCAN+SOC) used 10 vCPU-minutes.", "A calculation may also rest on runs that weren't added for it."]}}